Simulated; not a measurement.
{"formula": "Cs3BaCe2S6", "space_group": "C2/m", "property": "relaxed structure and formation energy", "method": {"name": "r²SCAN+rVV10", "program": "dft", "known_error": "On compounds with a large volume per atom in our tests, it missed measured formation enthalpies by 0.06 eV per atom and volumes by 1.7% on average. Its competing phases and elements may have used any of our builds. Put on one zero, their energies agreed within 0.13 meV per atom in nine of ten, but about one magnetic run in fifty ended in another state."}, "notes": ["A learned potential took the relaxation's first steps, and DFT finished it. No distortion of lower symmetry was looked for, except any that an order of spins or orbitals brings, so the crystal may be unstable against one.", "The states at the Fermi level are averaged over about 0.1 eV.", "A label such as Cs1 counts that element's sites, in the structure's order.", "The formation energy is relative to bcc Cs, bcc Ba, fcc Ce and orthorhombic S₈.", "r²SCAN leaves the 4f electron of trivalent Ce at the Fermi level, which can make an insulator a metal. A partly filled 4f shell has several states in r²SCAN, and a calculation can end in one that is up to 0.1 eV per atom above the lowest.", "r²SCAN+rVV10 can give a metal moments that are too large, or that the real one lacks, and can choose the wrong order.", "The moment on Ce is the spin alone, without the orbital moment, which opposes the spin and is usually larger."], "caution": "Some of these results are doubtful; see the notes after them.", "values": {"formation_energy_eV_per_atom": -2.044, "cohesive_energy_eV_per_atom": 4.69, "band_gap_eV": 0.0, "states_at_fermi_level_per_eV_per_atom": 0.9, "unenhanced_sommerfeld_coefficient_mJ_per_K2_per_mol_of_atoms": 2.13, "density_g_per_cm3": 4.32, "volume_Å3_per_atom": 32.29, "magnetic_order": "ferromagnetic", "kind_of_order_is_decided_in_this_method": false, "net_moment_μB_per_formula_unit": 1.0, "dimensions_of_bonding": 3, "is_polar": false, "nearest_neighbours_Å": {"Ce–S": 2.82, "Ba–S": 3.11, "Cs–S": 3.38}, "neighbours": {"Cs1": "6 S (2 at 3.38 and 4 at 3.61 Å)", "Cs2": "6 S (2 at 3.41, 2 at 3.56 and 2 at 3.62 Å)", "Ba": "6 S (2 at 3.11 and 4 at 3.13 Å) [BaS₆ octahedron, angles 81 to 99°]", "Ce": "6 S (4 at 2.82 and 2 at 2.83 Å) [CeS₆ octahedron, angles 80 to 94°]", "S1": "2 Ce at 2.82 Å (100° apart), 1 Ba at 3.11 Å and 3 Cs (1 at 3.38 and 2 at 3.56 Å)", "S2": "2 Ce at 2.82 and 2.83 Å (99° apart), 1 Ba at 3.13 Å and 3 Cs (1 at 3.41, 1 at 3.61 and 1 at 3.62 Å)"}}, "structure": {"cell": {"a": 7.48, "b": 12.936, "c": 8.388, "beta": 107.29}, "sites": [["Cs", "2a", 0, 0, 0], ["Cs", "4g", 0, 0.3419, 0], ["Ba", "2d", 0, 0.5, 0.5], ["Ce", "4h", 0, 0.1672, 0.5], ["S", "4i", 0.1971, 0, 0.6864], ["S", "8j", 0.2467, 0.317, 0.6905]], "relaxed_in": "r²SCAN+rVV10", "before_relaxation": {"source": "a calculated one from the Alexandria database", "space_group": "C2/m", "cell": {"a": 7.571, "b": 13.1, "c": 8.447, "beta": 107.44}, "sites": [["Cs", "2a", 0, 0, 0], ["Cs", "4g", 0, 0.3398, 0], ["Ba", "2d", 0, 0.5, 0.5], ["Ce", "4h", 0, 0.1671, 0.5], ["S", "4i", 0.1953, 0, 0.6851], ["S", "8j", 0.2466, 0.3164, 0.6879]]}}, "notes_on_the_results": {"notes": ["Through its 6 S, Ba shares edges with 6 Ce. Through its 6 S, Ce shares edges with 3 Ba and 3 Ce. That count leaves out Cs.", "No energy above the hull was calculated in this method.", "The magnetic order is undecided, since the lowest states are too close to rank with confidence.", "Any gap is under 0.05 eV. Its Fermi level lies less than 0.1 eV above a gap of about 1.2 eV, with 1 electron between them for every 12 atoms, and less than 0.1 eV below a gap of about 0.6 eV, with 1 hole between them for every 12 atoms.", "The f electrons can settle in several states here, and a plain start needn't reach the lowest. So after a first relaxation and search of the magnetic orders, the DFT code searched for it, on coarse settings and with no symmetry imposed. The r²SCAN+rVV10 structure and order were then found again, starting from that search's orbitals. A lower state may still exist, as in a larger cell. Each search of the orbitals was also tried with a negligible U, of 10⁻⁶ eV, which can change where it ends. The crystal isn't compared with competing phases, since their orbitals weren't searched in that way."]}, "run_times": {"relaxation_and_ground_state": ["The learned potential PET-MAD, first guess at the structure, which DFT may not use (12 atoms): 14 s on 4 vCPUs (AMD EPYC).", "r²SCAN+rVV10 single point (12 atoms, 3×3×3 k-mesh, spin-polarised): 29 s on 4 vCPUs (Intel Xeon).", "r²SCAN+rVV10 single point, 17 runs: from 11 s (12 atoms, 135 k-points, light settings) to 87 s (24 atoms, 90 k-points, spin-polarised, light settings) on 16 vCPUs, summing to 9.9 min.", "r²SCAN+rVV10 relaxation (12 atoms, 100 k-points, spin-polarised, 5 steps): 34 s on 16 vCPUs (Intel Xeon).", "r²SCAN+rVV10 single point (24 atoms, 147 k-points, spin-polarised): 26 min on 32 vCPUs (Intel Xeon).", "r²SCAN+rVV10 single point, 20 runs: from 55 s (12 atoms, 135 k-points, light settings) to 13 min (24 atoms, 80 k-points, spin-polarised, light settings) on 4 vCPUs (Intel Xeon), summing to 1.9 h.", "r²SCAN+rVV10 single point, 4 runs (24 atoms, spin-polarised): from 2.9 min (147 k-points) to 12 min (32 k-points) on 16 vCPUs (Intel Xeon), summing to 24 min.", "r²SCAN+rVV10 search for the lowest filling of the orbitals, 6 runs (spin-polarised, light settings): from 53 s (12 atoms, 8 k-points) to 13 min (24 atoms, 4 k-points) on 4 vCPUs (Intel Xeon), summing to 18 min.", "r²SCAN+rVV10 relaxation (12 atoms, 100 k-points, spin-polarised, 4 steps): 4.0 min on 4 vCPUs (Intel Xeon).", "r²SCAN+rVV10 single point, with its SCF unconverged (24 atoms, 32 k-points, spin-polarised): 20 min on 4 vCPUs (Intel Xeon).", "r²SCAN+rVV10 single point with band energies (12 atoms, 294 k-points, bands at 198 k-points, spin-polarised): 5.5 min on 16 vCPUs (Intel Xeon).", "r²SCAN+rVV10 single point with band energies (12 atoms, 294 k-points, bands at 23 k-points, spin-polarised): 5.5 min on 4 vCPUs (Intel Xeon).", "Together these used 35 vCPU-hours."]}}